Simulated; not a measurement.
{"formula": "ZnTe", "space_group": "F-43m", "property": "quasiparticle band gap", "method": {"name": "G₀W₀ from r²SCAN, without phonons or spin–orbit coupling, but for the values that name the coupling", "program": "dft", "known_error": "In our tests on 16 semiconductors with heavy atoms, none an oxide, G₀W₀ from r²SCAN missed the measured band gap by 0.2 eV on average without spin–orbit coupling, and by 0.13 with it."}, "notes": ["For the gap with spin–orbit coupling, each band edge is moved as the coupling moves it in r²SCAN.", "The DFT code gives the quasiparticle levels, and our own scripts extrapolate them in plane waves and k-points and interpolate them onto a denser mesh of k-points."], "values": {"band_gap_eV": 2.64, "gap_type": "direct", "valence_top_at": "Γ", "conduction_bottom_at": "Γ", "least_direct_gap_eV": 2.64, "numerical_error_eV": 0.08, "quasiparticle_weight_at_valence_top": 0.78, "quasiparticle_weight_at_conduction_bottom": 0.8, "gap_between_the_same_states_in_r²SCAN_eV": 1.87, "gap_between_the_same_states_with_bare_exchange_eV": 8.0, "band_gap_with_spin_orbit_eV": 2.37, "least_direct_gap_with_spin_orbit_eV": 2.37}, "measured": ["The measured band gap is 2.39 eV, at 2 K, taken here to be of the form with space group F-43m (quoted by Camargo-Martínez and Baquero, arXiv:1206.3780, 2012).", "A measured gap includes the effects of vibrations and of spin–orbit coupling, which usually narrow it, and an optical one is lower again by the exciton's binding. Where the gap is indirect, a value that isn't said to be direct or indirect may be the lowest direct gap.", "Measured: band gap 2.25 eV (sphalerite, at Γ).", "Measured: band gap 2.26 eV (298 K).", "Measured: band gap 2.26 eV.", "Measured: band gap 2.3 eV (zincblende).", "Measured: band gap 2.25 eV (zinc blende).", "Measured: band gap 2.26 eV (cubic, 300 K)."], "structure": {"cell": {"a": 6.082}, "sites": [["Zn", "4a", 0, 0, 0], ["Te", "4c", 0.25, 0.25, 0.25]], "relaxed_in": "r²SCAN+rVV10", "starting_structure": "a measured one from the Crystallography Open Database"}, "ground_state": {"method": "r²SCAN+rVV10", "program": "dft", "energy_above_hull_meV_per_atom": 0, "band_gap_eV": 1.83, "band_gap_with_spin_orbit_eV": 1.56, "magnetic_order": "none"}, "notes_on_the_results": {"notes": ["G₀W₀ starts from r²SCAN without rVV10, whose gap on this structure is 1.87 eV.", "On 128 k-points, with the screening and the empty bands cut off at 100 eV, G₀W₀'s gap is an unconverged 2.58 eV. Extrapolating the mesh, from 64 and 128 points, changes that by +0.05 eV. Extrapolating the basis, by runs with harder PAW files and cutoffs of up to 600 eV on a coarser mesh, changes it by +0.01 eV. The numerical error is about ±0.08 eV, mostly from the basis."]}, "run_times": {"this_property": ["G₀W₀@r²SCAN quasiparticle energies with their ground state, 6 runs (2 atoms): from 2 s (2×2×2 k-mesh, 142 bands, 100 eV screening cutoff) to 3.7 min (2×2×2 k-mesh, 1,895 bands, 600 eV screening cutoff) on 4 vCPUs (Intel Xeon), summing to 5.8 min.", "r²SCAN single point, 2 runs (2 atoms): 2 s (6×6×6 k-mesh) and 2 s (9×9×9 k-mesh) on 4 vCPUs (Intel Xeon).", "r²SCAN single point with band energies, 3 runs (2 atoms, 6×6×6 k-mesh): from 2 s (bands at 45 k-points) to 2 s (bands at 1 k-point) on 4 vCPUs (Intel Xeon), summing to 6 s.", "r²SCAN+SOC single point with band energies (2 atoms, 6×6×6 k-mesh, with a search for the band edges): 9 s on 4 vCPUs (Intel Xeon).", "r²SCAN+rVV10 single point with band energies (2 atoms, 6×6×6 k-mesh, bands at 1 k-point): 2 s on 4 vCPUs (Intel Xeon).", "Together these used 25 vCPU-minutes."]}}